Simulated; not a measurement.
{"step": "Al(N(CH3)2)Br2* → AlBr2* + N(CH3)2*", "face": "γ-TiAl(110)", "about": "Part of a network of reactions for the thermal atomic layer deposition of TiAl on itself. The slab was cut from the crystal at rev-vdW-DF2's lattice (a = 2.808, c = 4.064 Å), and is 8.4 Å thick, with its lowest 57% of atoms held and Al outermost. Its indices are those of the usual four-atom cell, whose a is √2 times that one. In rev-vdW-DF2 it had the lowest surface energy, by only 1 to 3%, of 8 endings of 5 low-index faces that aren't polar, each in its smallest cell, at chemical potentials midway between those of the film's equilibria with its two neighbouring solids. In rev-vdW-DF2's tests of this slab with Cl, CO and an adatom, a finer k-mesh than the energies' moved an energy of adsorption by up to 0.02 eV (1.3%), a wider cell (where the site was the same) by 0.02 eV (1.4%), and more held layers by 0.09 eV (6.0%), where the percentages are of those energies' mean size. The film is taken to be this form of the crystal, though it may grow in another, or be amorphous. The clean slab has no moment in rev-vdW-DF2, but r²SCAN+rVV10 has a magnetic state that is 5 meV an atom lower, which isn't used.", "method": "Plane-wave PAW DFT in our DFT code. rev-vdW-DF2 made the structures and vibrations, from starts that learned potentials proposed, and r²SCAN+rVV10, optB88-vdW and RPBE are single points on those structures. optB88-vdW is close kin to rev-vdW-DF2, so their agreement shows little, and RPBE has no dispersion, so it binds large fragments too weakly. A star marks what is adsorbed. Each fragment is alone in its cell on a clean face, where a film that grows is crowded and rough. Energies are electronic, with no zero-point energy unless they say so. The slab is Al48Ti36, with its lowest 48 atoms held, in a cell of 1.37 nm² by 25 Å, with a dipole correction. Its k-mesh is 2×2 shifted for structures and 3×3 for energies, which are extrapolated from a Gaussian smearing of 0.2 eV. Each energy had a search for lower electronic states. rev-vdW-DF2's also tested for a magnet, and the other methods have spin only where it found one. Wavenumbers are with the slab held still, so by the reduced mass the stretch of a bond to one of its atoms is too low, by up to about half where that atom is much the lighter. Reactants and products are each at their lowest found, and apart, from runs that aren't among those timed here. Free molecules and solids were relaxed in rev-vdW-DF2 too, in cells and meshes of their own, and each method has one cutoff for them and the slab. Atoms count as bonded within 1.22 times the sum of their covalent radii plus 0.1 Å, and hollows of different stacking aren't told apart.", "search": "The learned potential PET-MAD began 18 scans and 40 guesses with the bonds half made, and refined the lowest, which it also tried at 24 other places. Another learned potential climbed from 32 copies of the lowest tops. DFT tried 2 of the lowest paths, and a lower one may exist. Moves between sites and conformers are taken to be faster than the step. One calculator jumped between all these structures, which is the likely cause of any warning on its trajectory's energy.", "known_errors": ["Against 15 barriers of small molecules on Ru, Rh, Ir and NiAl, derived from measurements (three are those of functionals that match molecular beams, one of them RPBE), the mean absolute error was 0.41 eV (46% of the mean size) in rev-vdW-DF2, 0.50 (55%) in r²SCAN+rVV10, 0.35 (39%) in optB88-vdW and 0.16 (18%) in RPBE. On average rev-vdW-DF2 put the 7 from the gas 0.56 eV (77%) too low, the 5 splittings on the surface 0.29 eV (31%) too low and the 3 recombinations 0.28 eV (22%) too high. In rev-vdW-DF2, 29 differences between them of over 0.2 eV (0.87 on average) were 58% off, and 86% had the right sign. So rev-vdW-DF2 missed our pass mark (0.2 eV and 25%, with differences under 50% off and 85% right in sign). RPBE met it. Trends between faces are barely tested. No measured case had a halogen, a precursor or a large ligand, or was on Mo or a silicide.", "In all 26 whole reactions that were checked against tabulated enthalpies (of metal halides, carbonyls and RuO₄), all four methods put the way from the gaseous precursor to the film too far uphill, by a mean 1.6 to 1.9 eV a molecule (47% to 57% of the mean size). Their spread doesn't show this error, and how it's shared among the steps is unknown.", "A random 162 steps were searched again on PET-MAD alone, about three times as hard and from another seed. In rev-vdW-DF2 its top was over 0.1 eV lower (about 14% of a typical barrier) in 24, and that much higher in 11. Only 10 of the lower ones were converged saddles that lead to the products, and those were at most 0.5 eV lower.", "As a test of the program alone, VASP made r²SCAN+rVV10 single points on the same structures for 1099 steps of smaller fragments without spin. Its barriers differed from our DFT code's by a mean 0.004 eV (0.6% of their mean size), and by at most 0.03."], "outcome": "The top is a saddle that was converged on DFT's forces, with a negative curvature along its mode. DFT relaxations from its two sides gave the structures before and after it. Those could stop at 0.05 eV/Å, so either may be a shelf and no true minimum.", "top_above_the_reactants_eV": {"rev-vdW-DF2": 0.84, "r²SCAN+rVV10": 0.95, "optB88-vdW": 0.86, "RPBE": 0.79, "range": "0.16 eV, 19% of their mean size (0.11 eV without RPBE)"}, "top_above_the_free_molecule_eV": {"rev-vdW-DF2": -1.67, "r²SCAN+rVV10": -1.73, "optB88-vdW": -1.67, "RPBE": -0.56, "range": "1.17 eV, 83% of their mean size (0.06 eV without RPBE)", "signs": "agree"}, "reaction_energy_eV": {"rev-vdW-DF2": 0.31, "r²SCAN+rVV10": 0.37, "optB88-vdW": 0.35, "RPBE": 0.24, "range": "0.13 eV, 41% of their mean size (0.06 eV without RPBE)", "signs": "agree"}, "rates": {"about": "By transition-state theory, at kT/h over the highest in free energy of the top and the two sides, with no tunnelling, diffusion or count of equivalent paths. Where two fragments meet, a constant is per site, and is to be multiplied by both coverages. The adsorbate's atoms vibrate harmonically on a rigid slab, with imaginary modes and those under 50 cm⁻¹ raised to that, which understates the entropy of what is loosely bound.", "°C": [200, 300, 400], "forward": {"rev-vdW-DF2_zero_point_change_to_the_top_eV": -0.05, "rev-vdW-DF2_prefactor_over_the_top_at_300_°C_per_s": "1.6e+13", "log10_rate_constant_per_s": {"rev-vdW-DF2": [4.7, 6.2, 7.3], "r²SCAN+rVV10": [3.6, 5.3, 6.5], "optB88-vdW": [4.5, 6.1, 7.2], "RPBE": [5.3, 6.7, 7.7], "range": [1.7, 1.4, 1.2], "range_without_RPBE": [1.1, 0.9, 0.8]}}, "backward": {"rev-vdW-DF2_zero_point_change_to_the_top_eV": -0.03, "rev-vdW-DF2_prefactor_over_the_top_at_300_°C_per_s": "6.2e+12", "log10_rate_constant_per_s": {"rev-vdW-DF2": [7.4, 8.3, 9.0], "r²SCAN+rVV10": [6.9, 8.0, 8.7], "optB88-vdW": [7.6, 8.5, 9.2], "RPBE": [7.2, 8.2, 8.9], "range": [0.7, 0.5, 0.5], "range_without_RPBE": [0.7, 0.5, 0.5]}}, "from_the_gas": {"about": "Of an ideal gas that is trapped at every collision, and then either leaves or takes this step, on 15 sites a nm².", "collisions_per_site_and_s_at_10_Pa": [5300.0, 4800.0, 4500.0], "log10_chance_per_collision": {"rev-vdW-DF2": [0.0, 0.0, 0.0], "r²SCAN+rVV10": [0.0, 0.0, 0.0], "optB88-vdW": [0.0, 0.0, 0.0], "RPBE": [-0.1, -0.6, -1.1], "range": [0.1, 0.6, 1.1], "range_without_RPBE": [0.0, 0.0, 0.0]}}}, "in_rev-vdW-DF2": {"apart": {"Al(N(CH3)2)Br2*": "Al to 4 Al and 1 Ti; Br to 1 Al; N to 1 Al", "AlBr2*": "Al to 4 Al and 1 Ti; Br to 1 Al (×2)", "N(CH3)2*": "N to 2 Al"}, "along_the_path": {"before": {"eV_against_the_top_on_the_structures_mesh": -0.82, "parting_Al1–N8_Å": 1.99, "bonded": "Al to 4 Al and 1 Ti; Br to 1 Al; N to 1 Al"}, "top": {"eV_against_the_top_on_the_structures_mesh": 0.0, "parting_Al1–N8_Å": 3.25, "bonded": "Al to 4 Al and 1 Ti; Br to 1 Al (×2); N to 1 Al"}, "after": {"eV_against_the_top_on_the_structures_mesh": -0.54, "parting_Al1–N8_Å": 3.78, "bonded": "Al to 4 Al and 1 Ti; Br to 1 Al (×2); N to 2 Al"}}, "at_the_top": {"bonds_to_the_slab_Å": {"Al1–Ti(s)": [2.58], "Al1–Al(s)": [2.81, 2.81, 2.87, 2.9], "Br2–Al(s)": [2.83], "Br3–Al(s)": [2.82], "N8–Al(s)": [1.88]}, "own_bonds_Å": {"Al1–Br2": 2.42, "Al1–Br3": 2.41, "C4–N8": 1.46, "N8–C9": 1.46}, "bader_charge_e": -1.51, "bader_charges_e": {"Al1": 0.81, "Br2": -0.78, "Br3": -0.79, "C4": 0.32, "N8": -1.36, "C9": 0.33}, "work_function_eV": {"clean": 4.29, "with_it": 4.44}, "d_band_centre_of_the_bonded_atoms_when_clean_eV": 1.13, "largest_move_of_a_slab_atom_Å": 0.22, "wavenumbers_cm-1": "81i 25 40 55 77 78 92 125 128 152 172 211 243 261 319 329 339 491 931 1033 1062 1107 1129 1220 1382 1403 1411 1423 1430 1457 2848 2861 2897 2906 2979 2987", "structure_Å": "Al1 0.00 0.00 1.33; Br2 1.66 -0.96 2.81; Br3 -1.45 1.24 2.81; C4 -1.29 -3.02 2.72; H5 -0.39 -3.23 2.12; H6 -1.72 -3.99 3.05; H7 -0.98 -2.48 3.63; N8 -2.26 -2.25 1.95; C9 -3.44 -1.98 2.76; H10 -3.15 -1.43 3.68; H11 -4.16 -1.36 2.21; H12 -3.94 -2.91 3.07; Ti(s) -0.06 -0.15 -1.24; Al(s) 2.11 1.26 -0.04; Al(s) -2.17 1.28 0.08; Al(s) -2.12 -1.57 0.21; Al(s) 2.10 -1.55 0.07"}}, "notes": ["No barrier was sought between the gas and its adsorbed state."], "run_times": ["a search for a fragment's poses with the learned potential PET-MAD (96 atoms): 1,025 s on 16 vCPUs (Intel Xeon).", "a search for a step's saddles with the learned potential PET-MAD (96 atoms): 2,702 s on 16 vCPUs (Intel Xeon).", "rev-vdW-DF2 search for a saddle and its ends in our DFT code, with the learned potential PET-MAD choosing the steps, 2 runs (96 atoms): 440 to 1,227 s each on 16 vCPUs (AMD EPYC, Intel Xeon).", "rev-vdW-DF2 relaxation of a slab in our DFT code (84 atoms): 24 s on 16 vCPUs (AMD EPYC).", "rev-vdW-DF2 single point on a slab in our DFT code, with a search for lower electronic states, 3 runs (84 to 96 atoms): 22 to 280 s each on 16 vCPUs (AMD EPYC).", "r²SCAN+rVV10 single point on a slab in our DFT code, with a search for lower electronic states, 2 runs (84 to 96 atoms): 85 to 449 s each on 16 vCPUs (AMD EPYC, Intel Xeon).", "optB88-vdW single point on a slab in our DFT code, with a search for lower electronic states, 2 runs (84 to 96 atoms): 35 to 61 s each on 16 vCPUs (AMD EPYC).", "RPBE single point on a slab in our DFT code, with a search for lower electronic states, 2 runs (84 to 96 atoms): 26 to 44 s each on 16 vCPUs (AMD EPYC).", "searches for saddles and their ends with a learned potential, and not DFT (96 atoms): 36 s on one shared H100.", "rev-vdW-DF2 force constants of an adsorbate by finite differences in our DFT code, 2 runs (96 atoms): 516 to 1,219 s each on 16 vCPUs (AMD EPYC, Intel Xeon)."]}